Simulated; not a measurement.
{"formula": "Ra2PbTeO6", "space_group": "Fm-3m", "property": "effective masses", "method": {"name": "r²SCAN without spin–orbit coupling or phonons, as the bare bands' conductivity masses, averaged over each edge's carriers at 300 K", "program": "The DFT code and BoltzTraP2 26.3.1", "known_error": "Without spin–orbit coupling, masses in compounds of Tl, Pb, Bi, Po or At can be far off, and in our tests on two lead chalcogenides were about four times the measured ones or more."}, "notes": ["The distance to the next band is the least at one k-point, among the states within 0.1 eV of the edge.", "Spin–orbit coupling on its heavy atoms can change the masses markedly.", "The remaining notes are on the crystal's structure and ground state.", "Nearly all the compounds of Ra from which the hull is built are copies of like elements' compounds, so a missing competing phase is likelier than usual.", "The gap in r²SCAN is typically 20 to 30% too narrow, by our tests.", "With spin–orbit coupling a gap in r²SCAN is usually too narrow, so it needn't be nearer the real one than the gap without."], "structure": {"cell": {"a": 8.754}, "sites": [["Ra", "8c", 0.25, 0.25, 0.25], ["Pb", "4a", 0, 0, 0], ["Te", "4b", 0.5, 0.5, 0.5], ["O", "24e", 0.278, 0, 0]], "relaxed_in": "r²SCAN", "starting_structure": "a guess, made by putting other elements into another crystal's structure, with its cell estimated from like compounds, by learned potentials and a fit to DFT's volumes"}, "values": {"electron_mass_mₑ": 0.38, "electron_density_of_states_mass_mₑ": 0.94, "effective_density_of_conduction_states_at_300_K_per_cm3": 2.3e+19, "conduction_bottom_at": "L", "distance_to_the_next_conduction_band_eV": 2.84, "hole_mass_mₑ": 0.67, "hole_density_of_states_mass_mₑ": 2.4, "effective_density_of_valence_states_at_300_K_per_cm3": 9.2e+19, "valence_top_at": "X", "distance_to_the_next_valence_band_eV": 0.97}, "ground_state": {"method": "r²SCAN", "program": "dft", "energy_above_hull_meV_per_atom": 0, "magnetic_order": "none"}, "run_times": {"this_property": ["r²SCAN single point with band energies, 2 runs (10 atoms, 4×4×4 k-mesh): 7 s (bands at 20 k-points) and 12 s (bands at 105 k-points) on 4 vCPUs (AMD EPYC).", "r²SCAN single point with band energies, 4 runs (10 atoms, 4×4×4 k-mesh): from 12 s (bands at 182 k-points) to 23 s (bands at 320 k-points) on 16 vCPUs (Intel Xeon), summing to 67 s.", "BoltzTraP2, band interpolation and Boltzmann transport (10 atoms, 2 bands, 481 irreducible k-points): 12 s on 4 vCPUs (AMD EPYC).", "Together these used 20 vCPU-minutes."]}}